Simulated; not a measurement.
{"formula": "Rb2HgPdF6", "space_group": "Fm-3m", "property": "magnetic ordering temperature, exchange couplings and magnons", "method": {"name": "r²SCAN fit to collinear orders' energies, with a classical Monte Carlo", "program": "The DFT code and UppASD 6.0.2", "known_error": "On insulators in our tests, it came within a quarter of the measured ordering temperature for 8 of 17, and was mostly too high."}, "notes": ["The couplings are from the energies of collinear orders, with the relaxed crystal held. 10 runs were made, in cells of up to 40 atoms. The k-meshes have 32 to 64 points. The order's distortion, which is averaged out of the structure, is left out of these runs too. It lowers the calculated order, so the model can understate that order's stability and its ordering temperature.", "The magnons are from linear spin-wave theory without anisotropy.", "The Curie–Weiss temperature is much rougher than an ordering temperature, and can have the wrong sign where couplings compete.", "A coupling's neighbours are the number of such pairs that an atom of its first site has, on average.", "With the same couplings, quantum spins S would have mean-field and Curie–Weiss temperatures (S + 1)/S times as large as these classical ones.", "The values leave out spin–orbit coupling.", "The remaining notes are on the crystal's structure and ground state.", "r²SCAN can choose the wrong magnetic order, or give one to a crystal that really has none."], "caution": "Some of these results are doubtful; see the notes after them.", "structure": {"cell": {"a": 8.848}, "sites": [["Rb", "8c", 0.25, 0.25, 0.25], ["Hg", "4a", 0, 0, 0], ["Pd", "4b", 0.5, 0.5, 0.5], ["F", "24e", 0.257, 0, 0]], "relaxed_in": "r²SCAN", "starting_structure": "a calculated one from the Materials Project"}, "values": {"neel_temperature_K": 60, "mean_field_temperature_K": 140, "curie_weiss_temperature_K": -357, "model_keeps_the_order": true, "magnon_bandwidth_meV": 67, "fastest_magnon_speed_km_per_s": 45, "slowest_magnon_speed_km_per_s": 12, "mean_spins_with_what_they_induce_μB": {"Pd": 2.0}, "chief_couplings": [{"pair": "Pd–Pd", "distance_Å": 6.26, "neighbours": 12, "spins": "67% opposed", "J_meV": -8.0}, {"pair": "Pd–Pd", "distance_Å": 8.85, "neighbours": 6, "spins": "parallel", "J_meV": 0.7}]}, "ground_state": {"method": "r²SCAN", "program": "dft", "energy_above_hull_meV_per_atom": 18, "magnetic_order": "antiferromagnetic"}, "notes_on_the_results": {"notes": ["They are fitted to E = −Σ J e·e over pairs of unit vectors, so a positive J favours parallel spins. There are 2 couplings, out to 8.8 Å, which take in those of longer bonds. The fit misses the energies by 0.30 meV per spin, where those energies span 64 meV per spin.", "All of one atom's couplings add up to: Pd +36.1 meV. In such a sum each counts as positive where it favours this order. In the model, parallel spins lie 64 meV per spin above this order, with the structure held.", "In the model this order is stable against every small turn, so no spiral, canting or other order lies lower.", "Couplings that oppose this order cancel 47% of those that favour it. The Monte Carlo's figure is sensitive to errors in that share.", "The remaining notes are on the crystal's structure and ground state.", "In its magnetic order, a distortion strains the crystal by up to 0.4%, which is averaged out in the structure that is given.", "Without a U, the gap in r²SCAN of a compound with moments on an open d shell can be several times too narrow."]}, "run_times": {"this_property": ["r²SCAN single point, 4 runs (20 atoms, 64 k-points, spin-polarised): 32 to 51 s each on 4 vCPUs (Intel Xeon), summing to 2.6 min.", "r²SCAN single point, 6 runs (40 atoms, spin-polarised): from 19 s (32 k-points) to 44 s (36 k-points) on 16 vCPUs (Intel Xeon), summing to 3.1 min.", "UppASD, classical Heisenberg Monte Carlo temperature scan with the model's ground state and spin waves (2 spins and 18 couplings per cell, supercells of some thousands of spins): 16 s on 16 vCPUs (Intel Xeon).", "Together these used 65 vCPU-minutes."]}}